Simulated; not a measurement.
{"conductor": "PtSi (MnP type)", "space_group": "Pnma (62)", "shape": "a free-standing (010) film", "atoms_in_the_bare_cut's_repeat": "Pt16Si16", "nominal_thickness_nm_at_r²SCAN's_lattice": 1.45, "series": ["The (010) films of PtSi (MnP type)"], "about": "The ballistic conductance counts the channels that are open along the current, with the atoms at rest. It's the most that this perfect periodic structure could pass, with ideal contacts, and isn't a resistivity: a real line conducts far less once it's longer than a mean free path, and roughness can scatter its surface's states most.", "method": "Plane-wave PAW DFT in VASP, in r²SCAN, PBEsol, RPBE and PBEsol+SOC, at 450 eV, with the datasets Si and Pt, about 15 Å of vacuum and no dipole correction. The structure is r²SCAN's, and in PBEsol and RPBE it's scaled evenly to that method's own bulk volume, without being relaxed again. PBEsol+SOC adds spin–orbit coupling to PBEsol's converged potential, without further self-consistency. The self-consistent run, which gives the work function, has a Gaussian smearing of 0.06 eV, and k-points that span 60 Å or more. In its fixed potential we took the bands and their slopes at 64 k-points in r²SCAN. Our own script then continued each level linearly across its cell of that mesh, found the chemical potential at 300 K, and averaged the number of open channels over the electrons' energies. The bulk's values are calculated likewise, along the same direction. The nominal thickness is that of a layer that holds the conductor's atoms at the bulk's mean volume for an atom. The excess energy is at 0 K, over as much of the bulk crystal as its atoms make. 1 fΩ m² is 10⁻¹⁵ Ω m², and one quantum is 77.5 µS.", "structure_found_by": "It's a flat cut through the crystal. It keeps r²SCAN's bulk lattice along its plane, in the shortest repeat. PBEsol relaxed all its atoms, both as cut and from a shaken start with no symmetry. The shaken one ended no lower, to within 9 meV, so r²SCAN then relaxed the other. Longer repeats and other packings weren't searched, so it needn't be the lowest form, and a real film might reconstruct or break up. r²SCAN's relaxation has 0.1 eV of smearing, and k-points that span 40 Å or more. With those it also tried a start with parallel moments and one with mixed signs. No moment of 0.1 μB stayed that lowers the cell by 3 meV, so the final runs start with no spin.", "tests": "Our sums gave free electrons' exact conductance within 1% in one, two and three dimensions, but they can miscount at a node or a small gap, usually upwards, unless the mesh there is very fine. Several metals' bulk conductances are within about 1% of those that a second code, our DFT code, gave by another method, and CoSi's and CuAl2's within 3%. A finer mesh moved most tested bulks' by at most about 1%. In seven films, of Cu, Ru, Mo, NiAl, MoP, CoSi and NbAs, a cutoff of 600 eV, 5 Å more vacuum, denser k-points or a finer mesh for the bands moved r²SCAN's conductance by at most 1.1%, its excess energy by 0.4% and its work function by 0.03 eV (0.7%). ", "lab_check": "The conductance hasn't been checked against measurements. The work functions missed our check, on 24 clean faces of ten elements, in films of 1.5 nm or more, against Derry, Kern and Worth's recommended values (as arXiv:1902.07811 quotes them). On average r²SCAN's were 0.28 eV (5.9%) off, PBEsol's 0.20 eV (4.2%) and RPBE's 0.41 eV (8.7%), mostly too low, where our mark was 5%. Their changes between faces were 38 to 43% off, against a mark of 35%, though about 89% had the right sign.", "results": {"r²SCAN": {"ballistic_conductance_along": {"[100]": {"in_quanta_of_2e2_over_h_per_nm_of_width": 8.07, "per_area_of_the_cross_section_per_fOhm_m2": 0.433, "the_bulk's_per_fOhm_m2": 0.456, "over_the_bulk's": 0.948, "quanta_with_the_chemical_potential_shifted_by_eV": {"-0.2": 7.88, "-0.1": 7.75, "+0.1": 8.23, "+0.2": 7.27}, "conductivity_over_the_bulk's_if_all_states_had_one_lifetime": 0.597}, "[001]": {"in_quanta_of_2e2_over_h_per_nm_of_width": 6.27, "per_area_of_the_cross_section_per_fOhm_m2": 0.336, "the_bulk's_per_fOhm_m2": 0.391, "over_the_bulk's": 0.86, "quanta_with_the_chemical_potential_shifted_by_eV": {"-0.2": 5.35, "-0.1": 5.88, "+0.1": 6.0, "+0.2": 5.93}, "conductivity_over_the_bulk's_if_all_states_had_one_lifetime": 0.48}}, "density_of_states_at_the_chemical_potential_per_eV_and_atom_of_the_conductor": 0.31, "the_bulk's_density_of_states": 0.222, "work_function_eV": 4.96, "excess_energy_eV_per_atom": 0.203, "excess_energy_per_nominal_surface_J_m2": 1.55}, "PBEsol": {"lengths_scaled_by": 0.9954, "ballistic_conductance_along": {"[100]": {"in_quanta_of_2e2_over_h_per_nm_of_width": 8.02, "per_area_of_the_cross_section_per_fOhm_m2": 0.432, "the_bulk's_per_fOhm_m2": 0.45, "over_the_bulk's": 0.96, "quanta_with_the_chemical_potential_shifted_by_eV": {"-0.2": 7.6, "-0.1": 7.67, "+0.1": 7.91, "+0.2": 6.9}, "conductivity_over_the_bulk's_if_all_states_had_one_lifetime": 0.591}, "[001]": {"in_quanta_of_2e2_over_h_per_nm_of_width": 6.37, "per_area_of_the_cross_section_per_fOhm_m2": 0.343, "the_bulk's_per_fOhm_m2": 0.398, "over_the_bulk's": 0.862, "quanta_with_the_chemical_potential_shifted_by_eV": {"-0.2": 5.43, "-0.1": 5.8, "+0.1": 6.07, "+0.2": 5.85}, "conductivity_over_the_bulk's_if_all_states_had_one_lifetime": 0.484}}, "density_of_states_at_the_chemical_potential_per_eV_and_atom_of_the_conductor": 0.327, "the_bulk's_density_of_states": 0.233, "work_function_eV": 4.95, "excess_energy_eV_per_atom": 0.219, "excess_energy_per_nominal_surface_J_m2": 1.69}, "RPBE": {"lengths_scaled_by": 1.0107, "ballistic_conductance_along": {"[100]": {"in_quanta_of_2e2_over_h_per_nm_of_width": 7.84, "per_area_of_the_cross_section_per_fOhm_m2": 0.416, "the_bulk's_per_fOhm_m2": 0.434, "over_the_bulk's": 0.958, "quanta_with_the_chemical_potential_shifted_by_eV": {"-0.2": 7.59, "-0.1": 7.49, "+0.1": 8.1, "+0.2": 6.6}, "conductivity_over_the_bulk's_if_all_states_had_one_lifetime": 0.613}, "[001]": {"in_quanta_of_2e2_over_h_per_nm_of_width": 6.35, "per_area_of_the_cross_section_per_fOhm_m2": 0.337, "the_bulk's_per_fOhm_m2": 0.384, "over_the_bulk's": 0.877, "quanta_with_the_chemical_potential_shifted_by_eV": {"-0.2": 5.35, "-0.1": 6.07, "+0.1": 6.25, "+0.2": 5.96}, "conductivity_over_the_bulk's_if_all_states_had_one_lifetime": 0.517}}, "density_of_states_at_the_chemical_potential_per_eV_and_atom_of_the_conductor": 0.331, "the_bulk's_density_of_states": 0.243, "work_function_eV": 4.78, "excess_energy_eV_per_atom": 0.164, "excess_energy_per_nominal_surface_J_m2": 1.23}, "PBEsol+SOC": {"lengths_scaled_by": 0.9954, "ballistic_conductance_along": {"[100]": {"in_quanta_of_2e2_over_h_per_nm_of_width": 7.79, "per_area_of_the_cross_section_per_fOhm_m2": 0.42, "the_bulk's_per_fOhm_m2": 0.451, "over_the_bulk's": 0.931, "quanta_with_the_chemical_potential_shifted_by_eV": {"-0.2": 7.3, "-0.1": 7.59, "+0.1": 7.58, "+0.2": 7.12}, "conductivity_over_the_bulk's_if_all_states_had_one_lifetime": 0.567}, "[001]": {"in_quanta_of_2e2_over_h_per_nm_of_width": 6.02, "per_area_of_the_cross_section_per_fOhm_m2": 0.324, "the_bulk's_per_fOhm_m2": 0.39, "over_the_bulk's": 0.832, "quanta_with_the_chemical_potential_shifted_by_eV": {"-0.2": 5.1, "-0.1": 5.43, "+0.1": 5.61, "+0.2": 5.67}, "conductivity_over_the_bulk's_if_all_states_had_one_lifetime": 0.465}}, "density_of_states_at_the_chemical_potential_per_eV_and_atom_of_the_conductor": 0.338, "the_bulk's_density_of_states": 0.242}}, "agreement_on_the_conductance_per_area": {"[100]": {"range_across_methods_as_percent_of_their_mean": 4, "it_is": "below the bulk's in every method"}, "[001]": {"range_across_methods_as_percent_of_their_mean": 6, "it_is": "below the bulk's in every method"}}, "inside_the_film": {"about": "In r²SCAN. The shares of the conductance along [100] weigh each state by its projections on the atoms' spheres, which favour d orbitals.", "layers": 8, "spacings_of_the_top_layers_in_the_bulk_and_here_A": [[1.807, 1.684], [1.807, 1.815], [1.807, 1.8]], "percent_of_the_conductance_by_layer_from_the_top": [["Pt2Si2", 16.2], ["Pt2Si2", 12.0], ["Pt2Si2", 11.3], ["Pt2Si2", 10.5], ["Pt2Si2", 10.5], ["Pt2Si2", 11.3], ["Pt2Si2", 12.0], ["Pt2Si2", 16.2]]}, "structure_in_r²SCAN": {"repeat_A": [[5.6158, 0.0, 0.0], [0.0, 5.953, 0.0]], "currents'_directions": {"[100]": [1.0, 0.0, 0.0], "[001]": [0.0, -1.0, 0.0]}, "atoms_A": [["Pt", 2.765, 1.813, 7.701], ["Pt", 5.573, 1.164, 7.701], ["Si", 1.805, -0.37, 7.506], ["Si", 4.613, -2.607, 7.506], ["Pt", 2.784, -1.768, 9.297], ["Pt", 5.592, -1.209, 9.297], ["Si", 3.848, 0.481, 9.278], ["Si", 1.04, -3.457, 9.278], ["Pt", 2.852, 1.825, 11.118], ["Pt", 5.66, 1.151, 11.118], ["Si", 1.815, -0.486, 11.088], ["Si", 4.623, -2.49, 11.088], ["Pt", 2.782, -1.813, 12.91], ["Pt", 5.589, -1.164, 12.91], ["Si", 3.811, 0.48, 12.896], ["Si", 1.003, -3.457, 12.896], ["Pt", 2.834, 1.813, 14.69], ["Pt", 5.642, 1.164, 14.69], ["Si", 1.805, -0.48, 14.704], ["Si", 4.613, -2.496, 14.704], ["Pt", 2.764, -1.825, 16.482], ["Pt", 5.572, -1.151, 16.482], ["Si", 3.8, 0.486, 16.512], ["Si", 0.993, -3.463, 16.512], ["Pt", 2.832, 1.768, 18.303], ["Pt", 5.639, 1.209, 18.303], ["Si", 1.768, -0.481, 18.322], ["Si", 4.576, -2.496, 18.322], ["Pt", 2.851, -1.813, 19.899], ["Pt", 5.658, -1.164, 19.899], ["Si", 3.811, 0.37, 20.094], ["Si", 1.003, -3.346, 20.094]]}, "run_times": ["r²SCAN relaxation of a bulk crystal, in VASP, 2 runs (8 atoms): 146 to 396 s each on 16 vCPUs (AMD EPYC).", "r²SCAN bands of a bulk crystal, in VASP (8 atoms): 696 s on 32 vCPUs (AMD EPYC).", "PBEsol relaxation of a bulk crystal, in VASP, 2 runs (8 atoms): 35 to 185 s each on 16 vCPUs (Intel Xeon).", "PBEsol bands of a bulk crystal, in VASP (8 atoms): 383 s on 32 vCPUs (Intel Xeon).", "RPBE relaxation of a bulk crystal, in VASP, 2 runs (8 atoms): 37 to 181 s each on 16 vCPUs (AMD EPYC, Intel Xeon).", "RPBE bands of a bulk crystal, in VASP (8 atoms): 431 s on 32 vCPUs (AMD EPYC).", "PBEsol bands with spin–orbit coupling of a bulk crystal, in VASP (8 atoms): 1,578 s on 32 vCPUs (AMD EPYC).", "PBEsol relaxation of a film, in VASP, 2 runs (32 atoms): 599 to 1,340 s each on 32 vCPUs (AMD EPYC).", "r²SCAN relaxation of a film, in VASP (32 atoms): 1,555 s on 32 vCPUs (AMD EPYC).", "r²SCAN single point of a film, in VASP, 2 runs (32 atoms): 1,432 to 2,542 s each on 32 vCPUs (AMD EPYC, Intel Xeon).", "r²SCAN bands of a film, in VASP (32 atoms): 2,452 s on 32 vCPUs (Intel Xeon).", "r²SCAN single point of a bulk crystal, in VASP (8 atoms): 255 s on 16 vCPUs (Intel Xeon).", "PBEsol bands of a film, in VASP (32 atoms): 1,486 s on 32 vCPUs (AMD EPYC).", "PBEsol single point of a bulk crystal, in VASP (8 atoms): 108 s on 16 vCPUs (Intel Xeon).", "RPBE bands of a film, in VASP (32 atoms): 1,531 s on 32 vCPUs (AMD EPYC).", "RPBE single point of a bulk crystal, in VASP (8 atoms): 213 s on 16 vCPUs (AMD EPYC).", "PBEsol bands with spin–orbit coupling of a film, in VASP (32 atoms): 6,117 s on 32 vCPUs (AMD EPYC)."]}